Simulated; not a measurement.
{"material": "amorphous SiO₂/largely crystalline HfO₂ with an oxide layer of 75% Ag and 25% Sr", "family": "dipole layers between amorphous silica and largely crystalline hafnia", "design": {"dopant": "Ag", "codopant": "Sr", "share": 25}, "added_cations_1e14_per_cm2": {"Ag": 5.44, "Sr": 1.81}, "method": "Learned potentials made this structure. NEP89 quenched the two films, and PET-MAD relaxed them, and then, with every mass set to 25 u, melted the middle of the stack at 5000 K, held it at 3200 K for 4.5 ps, cooled it to 1400 K in 9 ps and then to 100 K, and relaxed it. r²SCAN at 500 eV (PAW, Γ point, dipole correction) then relaxed it for up to 12 steps, towards 0.12 eV/Å. Atoms tagged 0 stayed where the potentials put them, and those tagged 2 moved as one body. The undoped stacks' and crystalline oxides' values were calculated beforehand in the DFT code, with the same PAW files. A threshold shift is the vacuum step of a blank, which is the same stack with a layer of HfO₂, less this stack's.", "check_against_measurements": "This method missed its check: for six elements, differences between mean shifts were 0.32 V off, where 0.25 was allowed and predicting no change gives 0.44. That supports a large change's direction, and not its size. The other quantities are unchecked. No measured shift was compared for Ag. Measured with Sr alone, in other stacks: the most negative of five caps of unknown dose (Kirsch et al., Applied Physics Letters, 2008), whose shifts were 0.25 to 0.6 V in size (Sivasubramani et al., VLSI Symposium 2007).", "limits": "There is no silicon channel, gate metal or fixed charge, and the layer was put at the interface by hand. The potentials have no explicit long-range electrostatics. PET-MAD's energies favour large dipoles more than r²SCAN's do, so it probably exaggerates differences between layers. The slab's free faces can set its gap. The melt's height is fixed by an assumed volume for each oxide, which the added thickness mostly repeats.", "note": "This is one small glass. Its step scatters from glass to glass by 0.6 to 1.2 V, depending on the layer, so only the mean of many is a prediction. A state's shares are as the DFT code divides it among the atoms, and another division would give other shares.", "zero_of_the_shifts": "The blank only adds HfO₂ to HfO₂, which should shift nothing, yet its vacuum step lies 0.26 ± 0.05 V from that of the stack with no layer, for an unknown cause. So the zero of these shifts is unsure by about that much, and those from the blank were mostly more negative than the measured ones.", "threshold_shift_of_all_cells_V": {"mean": -1.051, "standard_error": 0.075, "cells": 123, "mean_from_the_stack_with_no_layer": -0.787}, "r2SCAN": {"vacuum_step_hafnia_less_silica_eV": -0.954, "slab_gap_eV": 2.201, "highest_filled_state_shares": {"O": 0.42, "Si": 0.01, "Hf": 0.02, "Ag": 0.55, "Sr": 0.0}, "lowest_empty_state_shares": {"O": 0.37, "Si": 0.02, "Hf": 0.05, "Ag": 0.55, "Sr": 0.01}, "threshold_shift_V": -0.875, "largest_force_left_eV_per_angstrom": 0.186, "dopants": {"Ag": {"effective_coordination_number": 2.88, "oxygen_bond_angstrom": 2.278, "share_of_its_oxygens_on_Si": 0.72, "share_of_its_oxygens_on_Hf": 0.33}, "Sr": {"effective_coordination_number": 5.11, "oxygen_bond_angstrom": 2.484, "share_of_its_oxygens_on_Si": 0.42, "share_of_its_oxygens_on_Hf": 0.58}}, "Si_O_Si_bridges": 43, "oxygens_on_one_Si": 10, "O_O_bonds": 0}, "structure_from_the_learned_potentials": {"cell_angstrom": [10.5, 10.5, 28.0], "elements": "O O Si O O Si O O O O Si Si O Si O O Si Si Si O Si O O O Si Si O O O O Si Si O O O O Si O O O O O Si O Si Si O Si O O O O Si O O O O O O O O Si O Si Si Si O O Si O O O O O Hf O O O O O O Hf Hf Hf Hf O Hf Hf O O O O O O O Hf O Hf O O O O O O Hf O Hf Hf O O Hf O Hf O O O O O Hf Hf Hf O O Hf O O O Hf O O O Hf Hf O O Hf O O O O Hf Hf O O Ag O Ag Ag O Sr Ag O Ag Ag Sr O O", "tags": "1001110011011110011100101001010001101000000101000011000101100111111101012112212121111221111122222121122112221122212211111111222211122122121122221111111111111", "positions_angstrom": [[8.818, 7.781, 11.317], [4.109, 6.675, 7.171], [1.584, 4.051, 7.695], [4.744, 9.631, 15.484], [6.511, 6.349, 11.027], [2.591, 4.646, 10.721], [2.352, 7.379, 5.418], [8.678, 5.124, 7.312], [4.424, 1.096, 10.145], [8.937, 3.481, 9.41], [1.629, 8.667, 6.139], [7.919, 6.529, 11.879], [1.428, 9.327, 12.826], [1.597, 9.348, 9.122], [4.603, 3.114, 12.893], [1.655, 8.47, 7.765], [7.398, 9.168, 8.228], [1.598, 0.235, 13.486], [3.708, 0.369, 15.643], [1.753, 0.524, 8.984], [3.836, 0.393, 5.996], [2.869, 3.189, 7.227], [3.37, 5.931, 14.094], [0.127, 3.354, 7.53], [1.987, 5.278, 13.644], [7.943, 5.652, 5.948], [7.91, 9.407, 5.128], [9.378, 10.441, 11.559], [6.96, 10.434, 7.307], [0.196, 8.985, 9.858], [5.672, 6.67, 7.591], [6.789, 10.482, 5.687], [5.194, 10.15, 5.446], [3.165, 9.275, 9.617], [7.834, 1.099, 13.366], [5.534, 3.272, 6.353], [9.263, 9.16, 10.599], [0.074, 8.82, 5.651], [6.182, 8.06, 8.287], [6.534, 6.389, 6.26], [7.602, 4.289, 5.075], [2.514, 9.981, 5.744], [3.943, 3.288, 5.997], [0.16, 1.14, 13.458], [9.007, 8.393, 5.853], [9.25, 1.158, 12.62], [3.984, 0.674, 7.602], [2.973, 6.073, 6.165], [8.116, 2.613, 6.978], [3.692, 1.853, 5.242], [2.103, 3.629, 13.773], [1.786, 4.501, 9.295], [9.042, 3.619, 7.826], [3.614, 4.779, 5.343], [7.008, 1.477, 5.042], [4.176, 5.056, 10.496], [8.846, 6.849, 5.301], [2.539, 3.101, 11.245], [8.764, 5.16, 11.522], [8.65, 8.45, 7.452], [5.913, 5.393, 8.559], [3.494, 0.363, 9.136], [9.046, 2.546, 11.703], [8.331, 3.759, 10.877], [3.047, 2.767, 12.786], [5.768, 5.149, 10.193], [8.734, 8.969, 15.021], [6.677, 3.79, 10.668], [7.038, 2.917, 5.812], [7.982, 9.593, 9.659], [1.665, 5.462, 6.916], [1.873, 5.489, 11.934], [0.396, 5.858, 22.951], [1.54, 7.384, 16.864], [2.533, 4.124, 18.808], [8.036, 7.599, 20.943], [5.316, 0.604, 21.138], [1.297, 3.866, 17.087], [8.08, 2.347, 22.897], [4.42, 1.815, 15.478], [0.39, 2.358, 22.956], [5.266, 9.338, 17.72], [2.531, 7.531, 18.706], [7.815, 7.321, 15.418], [5.22, 5.753, 17.515], [0.389, 9.36, 22.958], [6.788, 4.098, 22.524], [8.021, 7.608, 18.768], [6.724, 5.972, 18.81], [4.221, 7.528, 17.45], [6.822, 8.08, 17.013], [6.704, 9.227, 19.172], [8.036, 4.096, 20.939], [8.08, 9.344, 22.903], [5.315, 4.103, 21.134], [1.538, 7.609, 22.529], [0.065, 0.606, 21.14], [2.342, 0.513, 18.886], [2.786, 7.615, 20.942], [3.923, 2.307, 19.171], [9.204, 9.31, 19.137], [8.036, 0.595, 20.944], [5.315, 7.606, 21.136], [9.028, 0.892, 17.243], [4.938, 2.342, 17.41], [0.063, 7.608, 21.142], [4.2, 2.354, 21.424], [6.786, 7.599, 22.527], [3.684, 0.376, 17.317], [2.22, 0.106, 15.029], [1.536, 0.608, 22.532], [8.085, 5.843, 22.898], [9.451, 2.353, 21.426], [6.249, 0.767, 17.731], [5.639, 2.352, 22.951], [2.831, 9.36, 22.902], [3.95, 4.185, 17.251], [8.954, 2.384, 19.289], [8.051, 4.311, 18.826], [0.458, 5.731, 16.737], [10.488, 2.408, 17.743], [1.151, 0.9, 17.302], [6.332, 5.718, 15.794], [7.928, 0.412, 18.853], [2.787, 4.106, 20.938], [2.836, 5.858, 22.893], [2.834, 2.361, 22.9], [9.453, 5.852, 21.425], [9.184, 6.89, 16.854], [1.38, 5.791, 18.754], [3.917, 5.768, 19.297], [9.449, 9.355, 21.429], [6.785, 0.598, 22.529], [3.976, 9.376, 19.308], [5.643, 5.852, 22.948], [4.203, 5.855, 21.42], [9.182, 5.932, 19.348], [0.065, 4.103, 21.14], [1.3, 2.433, 19.288], [1.468, 9.235, 18.88], [1.541, 4.106, 22.527], [4.199, 9.356, 21.427], [5.638, 9.351, 22.955], [2.786, 0.612, 20.945], [0.647, 2.049, 10.242], [9.262, 4.114, 17.199], [5.294, 4.556, 14.319], [10.394, 8.093, 13.732], [6.451, 3.58, 17.818], [5.777, 1.335, 11.962], [7.645, 3.641, 15.526], [2.792, 1.165, 12.839], [3.864, 7.845, 14.682], [8.175, 0.862, 15.377], [0.086, 9.353, 16.748], [7.731, 6.668, 13.454], [0.735, 5.712, 14.636]]}, "structure_after_r2SCAN": {"cell_angstrom": [10.5, 10.5, 28.0], "elements": "O O Si O O Si O O O O Si Si O Si O O Si Si Si O Si O O O Si Si O O O O Si Si O O O O Si O O O O O Si O Si Si O Si O O O O Si O O O O O O O O Si O Si Si Si O O Si O O O O O Hf O O O O O O Hf Hf Hf Hf O Hf Hf O O O O O O O Hf O Hf O O O O O O Hf O Hf Hf O O Hf O Hf O O O O O Hf Hf Hf O O Hf O O O Hf O O O Hf Hf O O Hf O O O O Hf Hf O O Ag O Ag Ag O Sr Ag O Ag Ag Sr O O", "tags": "1001110011011110011100101001010001101000000101000011000101100111111101012112212121111221111122222121122112221122212211111111222211122122121122221111111111111", "positions_angstrom": [[8.777, 7.974, 11.438], [4.109, 6.675, 7.171], [1.584, 4.051, 7.695], [4.475, 9.503, 14.867], [6.46, 6.515, 10.905], [2.591, 4.58, 10.669], [2.352, 7.379, 5.418], [8.678, 5.124, 7.312], [4.458, 0.962, 10.199], [8.888, 3.376, 9.407], [1.629, 8.667, 6.139], [7.903, 6.609, 11.71], [0.808, 9.251, 12.537], [1.587, 9.333, 9.122], [4.486, 2.648, 12.771], [1.655, 8.47, 7.765], [7.398, 9.168, 8.228], [1.183, 0.09, 13.269], [3.356, 0.087, 15.323], [1.784, 0.494, 8.97], [3.836, 0.393, 5.996], [2.869, 3.189, 7.227], [3.22, 5.595, 14.154], [0.127, 3.354, 7.53], [1.866, 4.995, 13.558], [7.943, 5.652, 5.948], [7.91, 9.407, 5.128], [9.457, 10.789, 11.154], [6.96, 10.434, 7.307], [0.167, 8.958, 9.797], [5.672, 6.67, 7.591], [6.789, 10.482, 5.687], [5.194, 10.15, 5.446], [3.146, 9.225, 9.642], [7.602, 0.783, 12.977], [5.534, 3.272, 6.353], [9.282, 9.268, 10.584], [0.074, 8.82, 5.651], [6.182, 8.06, 8.287], [6.534, 6.389, 6.26], [7.602, 4.289, 5.075], [2.514, 9.981, 5.744], [3.943, 3.288, 5.997], [-0.147, 1.108, 13.414], [9.007, 8.393, 5.853], [9.037, 1.224, 12.429], [3.984, 0.674, 7.602], [2.973, 6.073, 6.165], [8.116, 2.613, 6.978], [3.692, 1.853, 5.242], [1.971, 3.357, 13.587], [1.772, 4.53, 9.262], [9.042, 3.619, 7.826], [3.614, 4.779, 5.343], [7.008, 1.477, 5.042], [4.151, 5.079, 10.517], [8.846, 6.849, 5.301], [2.52, 2.999, 11.067], [8.782, 5.334, 11.17], [8.65, 8.45, 7.452], [5.913, 5.393, 8.559], [3.516, 0.315, 9.145], [8.881, 2.776, 11.882], [8.261, 3.845, 10.833], [2.911, 2.495, 12.587], [5.739, 5.222, 10.185], [8.564, 8.727, 14.732], [6.634, 3.925, 10.679], [7.038, 2.917, 5.812], [7.954, 9.559, 9.66], [1.665, 5.462, 6.916], [1.83, 5.354, 11.896], [0.044, 5.562, 22.648], [1.267, 7.111, 16.594], [2.208, 3.83, 18.515], [7.684, 7.303, 20.639], [4.964, 0.308, 20.834], [0.974, 3.589, 16.82], [7.729, 2.052, 22.594], [3.97, 1.581, 15.233], [0.039, 2.062, 22.653], [4.998, 9.06, 17.466], [2.263, 7.272, 18.402], [7.604, 7.133, 15.16], [4.897, 5.432, 17.162], [0.037, 9.065, 22.654], [6.437, 3.803, 22.221], [7.71, 7.338, 18.478], [6.406, 5.72, 18.443], [3.968, 7.263, 17.126], [6.593, 7.96, 16.708], [6.363, 8.954, 18.932], [7.684, 3.801, 20.636], [7.729, 9.048, 22.599], [4.964, 3.808, 20.831], [1.186, 7.313, 22.225], [-0.286, 0.31, 20.837], [2.035, 0.221, 18.579], [2.434, 7.319, 20.638], [3.579, 1.977, 18.841], [8.877, 9.037, 18.841], [7.684, 0.3, 20.641], [4.964, 7.311, 20.833], [8.725, 0.609, 16.939], [4.613, 2.061, 17.104], [-0.288, 7.313, 20.838], [3.848, 2.059, 21.12], [6.435, 7.304, 22.224], [3.377, -0.063, 16.973], [1.857, -0.206, 14.752], [1.184, 0.313, 22.228], [7.734, 5.547, 22.594], [9.1, 2.057, 21.122], [5.928, 0.5, 17.446], [5.288, 2.056, 22.648], [2.48, 9.064, 22.598], [3.607, 3.88, 16.959], [8.605, 2.095, 18.981], [7.701, 4.039, 18.524], [0.152, 5.464, 16.559], [10.172, 2.127, 17.459], [0.875, 0.654, 16.997], [6.045, 5.552, 15.496], [7.619, 0.134, 18.548], [2.435, 3.811, 20.635], [2.485, 5.563, 22.589], [2.482, 2.066, 22.597], [9.102, 5.557, 21.122], [8.914, 6.661, 16.629], [1.068, 5.518, 18.48], [3.592, 5.486, 18.979], [9.098, 9.06, 21.125], [6.433, 0.303, 22.225], [3.653, 9.062, 19.015], [5.291, 5.557, 22.645], [3.852, 5.56, 21.116], [8.847, 5.638, 19.044], [-0.286, 3.808, 20.837], [0.954, 2.145, 19.013], [1.16, 8.953, 18.587], [1.189, 3.81, 22.223], [3.847, 9.06, 21.124], [5.287, 9.056, 22.652], [2.435, 0.317, 20.642], [0.541, 2.03, 10.105], [8.946, 3.859, 16.924], [5.18, 4.199, 14.062], [10.614, 7.496, 13.586], [6.096, 3.34, 17.487], [5.273, 0.428, 12.334], [7.457, 3.284, 15.211], [2.433, 0.928, 12.579], [3.688, 7.585, 14.392], [7.884, 0.519, 15.034], [-0.184, 9.092, 16.453], [7.634, 6.42, 13.267], [0.531, 5.424, 14.437]]}, "run_times": ["melt and quench of 2 cells with the learned potential PET-MAD, 64 runs (157 atoms): 2,708 to 5,599 s each on 4 vCPUs (AMD EPYC, Intel Xeon).", "r²SCAN relaxation, 125 runs (157 atoms): 108 to 845 s each on 16 vCPUs (AMD EPYC, Intel Xeon).", "HSE06 single point, 4 runs (157 atoms): 424 to 968 s each on 16 vCPUs (AMD EPYC, Intel Xeon)."]}